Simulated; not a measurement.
{"formula": "FeWO4", "space_group": "P2/c", "property": "lattice thermal conductivity", "of": {"temperature_K": 300}, "method": {"name": "harmonic phonons by finite displacements in r²SCAN+U", "program": "Our DFT code for the forces and phonopy 4.13 for the interpolation, with our own scripts for the force constants and sums", "known_error": "In our tests of r²SCAN, 11 of 136 crystals with a measured structure had an imaginary mode, and in 7 crystals whose lowest mode was at 20i to 73i cm⁻¹, VASP's lay within 9 cm⁻¹ of it."}, "notes": ["Wavevectors q are in the reciprocal axes of the conventional cell.", "The values leave out spin–orbit coupling.", "The remaining notes are on the crystal's structure and ground state.", "In our tests on oxides, the gap in r²SCAN with a U missed measured ones by 0.5 eV on average, and was about as often too wide as too narrow.", "r²SCAN+U can choose the wrong magnetic order, or give one to a crystal that really has none."], "caution": "Some of these results are doubtful; see the notes after them.", "structure": {"cell": {"a": 4.763, "b": 5.686, "c": 4.995, "beta": 90.15}, "sites": [["Fe", "2e", 0, 0.1718, 0.25], ["W", "2f", 0.5, 0.6799, 0.25], ["O", "4g", 0.2456, 0.1247, 0.6069], ["O", "4g", 0.2888, 0.3911, 0.0652]], "relaxed_in": "r²SCAN+U (U = 2.5 eV on Fe and 3 eV on W)", "starting_structure": "a measured one from the Crystallography Open Database"}, "values": {"conductivity_W_per_m_K": null}, "ground_state": {"method": "r²SCAN+U", "program": "our DFT code", "energy_above_hull_meV_per_atom": 0, "magnetic_order": "antiferromagnetic"}, "notes_on_the_results": {"notes": ["No conductivity was calculated, since the Boltzmann equation needs every phonon to be real.", "There are imaginary modes at 8 of the 8 wavevectors that were calculated. The lowest calculated mode is 899i cm⁻¹ at q = (1/2, 1/2, 0). It has 91% of its kinetic energy on O. O moves furthest. So the crystal, as calculated, would distort at 0 K. But the noise in the force constants is put at 1.23 eV/Å², far above the usual. With a Hubbard U that can mean that the slightest shifts rearrange the electrons, so that the forces aren't proportional to them. The size of that frequency then means little.", "With a Hubbard U, so large an imaginary mode, beside unusually noisy force constants, probably means that the electrons' calculated state is itself unstable, or nearly so, to an order of charges or orbitals that its cell or symmetry leaves out. It then doesn't show that the real crystal distorts. So none of its frequencies counts as a value.", "The remaining notes are on the crystal's structure and ground state.", "The lowest calculated mixture of competing phases rests on the fitted energy of Fe, with which that metal's compounds are usually off by 0.1 eV for each of its atoms, and seldom by over 0.3. Alloys and other metal-rich compounds of Fe are left out in r²SCAN+U, and one of them might lower the mixture."]}, "run_times": {"this_property": ["Our DFT code, r²SCAN+U single point, 85 runs (spin-polarised): from 26 s (24 atoms, 96 k-points) to 14 min (48 atoms, 48 k-points) on 16 vCPUs (AMD EPYC), summing to 6.8 h.", "Our DFT code, PBEsol+U single point, 4 runs (24 atoms, spin-polarised): from 11 s to 21 s (both of those: 36 k-points) on 4 vCPUs (AMD EPYC), summing to 56 s.", "Our DFT code, PBEsol+U single point (24 atoms, 144 k-points, spin-polarised): 18 s on 16 vCPUs (AMD EPYC).", "Our DFT code, PBEsol+U search for the lowest filling of the orbitals, 2 runs (24 atoms, 12 k-points, spin-polarised, light settings): 6 to 90 s each on 4 vCPUs (AMD EPYC).", "Our DFT code, PBEsol+U relaxation (24 atoms, 36 k-points, spin-polarised, 7 steps): 16 s on 16 vCPUs (AMD EPYC).", "Our DFT code, PBEsol+U single point with band energies, 3 runs (24 atoms, 144 k-points, spin-polarised): from 25 s (bands at 10 k-points) to 37 s (bands at 94 k-points) on 16 vCPUs (AMD EPYC), summing to 89 s.", "Our DFT code, PBEsol+U DFPT permittivity and Born charges with their ground state (24 atoms, 75 k-points, 144-point k-mesh for the field's response in a reduced basis, spin-polarised): 7.0 min on 16 vCPUs (AMD EPYC).", "phonopy, phonon spectrum and thermal properties from given force constants (12 atoms): 4 s on 4 vCPUs (AMD EPYC).", "phonopy, phonon density of states from given force constants (12 atoms): 3 s on 4 vCPUs (AMD EPYC).", "Together these used 112 vCPU-hours."]}}